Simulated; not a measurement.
{"formula": "LiAgCl2", "space_group": "I-42d", "property": "relaxed structure and formation energy", "method": {"name": "r²SCAN", "program": "dft", "known_error": "On oxides and halides in our tests, it missed measured formation enthalpies by 0.07 eV per atom and volumes by 1% on average. Its competing phases and elements may have used any of our builds. Put on one zero, their energies agreed within 0.13 meV per atom in nine of ten, but about one magnetic run in fifty ended in another state."}, "notes": ["A learned potential took the relaxation's first steps, and DFT finished it. No distortion of lower symmetry was looked for, except any that an order of spins or orbitals brings, so the crystal may be unstable against one.", "The hull is built from a list of measured and predicted phases of these elements, in the same method. Most of those were relaxed by a learned potential and then loosely by DFT, which in a few left the potential's cell as it was.", "In our tests the cohesive energies of 22 transition metals missed by 0.4 eV per atom on average, and a compound carries its elements' errors in proportion.", "The formation energy is relative to bcc Li, fcc Ag and Cl₂ molecules.", "r²SCAN puts Cu's and Ag's filled d levels too high, so such a compound's gap is typically 1 to 2 eV too narrow, and can close."], "structure": {"cell": {"a": 5.793, "c": 11.072}, "sites": [["Li", "4a", 0, 0, 0], ["Ag", "4b", 0, 0, 0.5], ["Cl", "8d", 0.2148, 0.25, 0.125]], "relaxed_in": "r²SCAN", "before_relaxation": {"source": "a calculated one from the Open Quantum Materials Database", "space_group": "I-42d", "cell": {"a": 5.809, "c": 11.247}, "sites": [["Li", "4a", 0, 0, 0], ["Ag", "4b", 0, 0, 0.5], ["Cl", "8d", 0.2162, 0.25, 0.125]]}}, "values": {"formation_energy_eV_per_atom": -1.332, "energy_above_hull_meV_per_atom": 24, "cohesive_energy_eV_per_atom": 3.09, "band_gap_eV": 3.06, "gap_is_direct": true, "least_direct_gap_eV": 3.06, "density_g_per_cm3": 3.32, "volume_Å3_per_atom": 23.22, "magnetic_order": "none", "dimensions_of_bonding": 3, "is_polar": false, "nearest_neighbours_Å": {"Li–Cl": 2.36, "Ag–Cl": 2.6}, "neighbours": {"Li": "4 Cl at 2.36 Å [LiCl₄ tetrahedron]", "Ag": "4 Cl at 2.60 Å [AgCl₄ tetrahedron, angles 107 to 116°]", "Cl": "2 Li at 2.36 Å (116° apart) and 2 Ag at 2.60 Å"}, "lowest_mixture_of_other_formulas": [{"formula": "AgCl", "space_group": "Fm-3m", "share_of_atoms": 0.5, "formation_energy_eV_per_atom": -0.642, "structure_is_from": "the Materials Project"}, {"formula": "LiCl", "space_group": "Fm-3m", "share_of_atoms": 0.5, "formation_energy_eV_per_atom": -2.071, "structure_is_from": "the Materials Project"}], "energy_above_that_mixture_meV_per_atom": 24}, "notes_on_the_results": {"notes": ["Through its 4 Cl, Li shares corners with 4 Li (Li–Cl–Li 116°) and 8 Ag. Through its 4 Cl, Ag shares corners with 8 Li and 4 Ag (Ag–Cl–Ag 101°).", "Learned potentials relaxed some other structures of this formula and put them higher, and DFT didn't calculate them. The nearest is in space group Cmcm, and is estimated to lie about 100 meV per atom higher.", "The relaxed crystal is itself among the listed phases, one from OQMD.", "No moments survive from a start with parallel spins.", "The band gap is direct, at Γ."]}, "run_times": {"relaxation_and_ground_state": ["The learned potential PET-MAD, first guess at the structure, which DFT may not use (8 atoms): 12 s on 4 vCPUs (Intel Xeon).", "r²SCAN single point, 2 runs (8 atoms): 10 s (75 k-points, spin-polarised) and 11 s (200 k-points) on 4 vCPUs.", "r²SCAN relaxation (8 atoms, 75 k-points, 5 steps): 13 s on 4 vCPUs (AMD EPYC).", "r²SCAN single point with band energies, 2 runs (8 atoms, 75 k-points): 10 s (bands at 3 k-points) and 11 s (bands at 38 k-points) on 4 vCPUs.", "Together these used 4.5 vCPU-minutes."]}}